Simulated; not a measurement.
{"formula": "MnGa6", "space_group": "P2_1/m", "property": "magnetic ground state among collinear orders", "method": {"name": "r²SCAN", "program": "dft", "known_error": "On metals of V to Ni other than oxides and halides in our tests, it told rightly whether a magnet has a net moment or is an antiferromagnet in 82 of 96, made strong magnets' net moments 14% too large on average, and gave moments to 13 of 22 that have no magnetic order. Its competing phases and elements may have used any of our builds. Put on one zero, their energies agreed within 0.13 meV per atom in nine of ten, but about one magnetic run in fifty ended in another state."}, "notes": ["The moments are spins alone, and a site's is that within a sphere whose radius is about 0.4 of its atom's shortest bond.", "A label such as Ga3 counts that element's sites, in the structure's order.", "Plain r²SCAN's moments in the antiferromagnetic metals that we tested were about right where the measured ones are large, but 1 to 2 μB too high where those are about 2 μB or less. Plain r²SCAN also gives moments, small or large, to many metals that have no magnetic order."], "caution": "Some of these results are doubtful; see the notes after them.", "structure": {"cell": {"a": 4.942, "b": 8.391, "c": 6.123, "beta": 105.05}, "sites": [["Mn", "2e", 0.0374, 0.25, 0.1061], ["Ga", "2e", 0.5295, 0.25, 0.0957], ["Ga", "2e", 0.7409, 0.25, 0.6976], ["Ga", "4f", 0.1592, 0.0267, 0.8482], ["Ga", "4f", 0.2823, 0.0911, 0.4661]], "relaxed_in": "r²SCAN", "starting_structure": "a calculated one from the Alexandria database"}, "values": {"magnetic_order": "antiferromagnetic", "kind_of_order_is_decided_in_this_method": true, "net_moment_μB_per_formula_unit": 0.0, "site_moments_μB": {"Mn": [2.87, -2.87], "Ga3": [0.04, -0.04]}, "list_of_orders": [{"order": "the ground state's order (spins opposed in none of the Mn–Mn pairs at 4.38 Å, all at 4.94 Å and none at 6.12 Å)", "energy_meV_per_magnetic_atom": -85}, {"order": "spins opposed in none of the Mn–Mn pairs at 4.38 Å, none at 4.94 Å and all at 6.12 Å", "energy_meV_per_magnetic_atom": -43}, {"order": "spins opposed in none of the Mn–Mn pairs at 4.38 Å, all at 4.94 Å and all at 6.12 Å", "energy_meV_per_magnetic_atom": -13.2}, {"order": "parallel spins", "energy_meV_per_magnetic_atom": 0}, {"order": "spins opposed in all of the Mn–Mn pairs at 4.38 Å, all at 4.94 Å and all at 6.12 Å", "energy_meV_per_magnetic_atom": 1.3}]}, "ground_state": {"method": "r²SCAN", "program": "dft", "energy_above_hull_meV_per_atom": 104}, "notes_on_the_results": {"notes": ["By their coarse meshes of k-points, the list's energies can be several meV off.", "The crystal's relaxation began in space group Cmcm with 14 atoms in the primitive cell, and didn't keep that symmetry.", "Spins are parallel out to 4.38 Å, and opposed in all of the Mn–Mn pairs at 4.94 Å and in none at 6.12 Å. The spins form alternating (100) layers, 4.8 Å apart.", "This is the lowest state found from 26 collinear starts. The list's distances and energies, per Mn, are from rougher runs with fewer k-points, on one structure close to the final one. With the two compared states relaxed and with the full k-points, this state lies 70 meV per Mn below parallel spins. The list leaves out further states, from +21 up.", "Parallel spins gain 227 meV per Mn by a distortion that changes the crystal's symmetry, to which an opposed order led, and the comparison allows for that."]}}